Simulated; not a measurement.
{"formula": "Cu2Cr3TiSe8", "space_group": "R-3m", "property": "plasma frequency and Fermi velocity", "method": {"name": "r²SCAN", "program": "The DFT code and BoltzTraP2 26.3.1", "known_error": "In our tests on 28 metals, its plasma frequencies missed the measured ones by 13% in the median and were mostly too high, most of all in the magnets Fe and FeSn, at 1.7 and 2.6 times the measured."}, "notes": ["BoltzTraP2 interpolated the bands from 85 irreducible k-points. The sums over the Fermi surface are at 300 K, without spin–orbit coupling. The plasma frequency is Drude's, unscreened. All electrons are taken to have one mean free path λ, which isn't calculated. Correlations that make electrons heavier are left out.", "These are the figures of the magnetic order that is given, and can change much with that order.", "The remaining notes are on the crystal's structure and ground state.", "Without a U, r²SCAN can turn an insulating sulfide or selenide with moments into a metal, as r²SCAN did GaV₄S₈ in our tests, though most such metals had no gap in HSE06 either.", "r²SCAN can give a metal moments that are too large, or that the real one lacks, and can choose the wrong order."], "caution": "The crystal's structure or ground state is in some doubt; see the notes after the results.", "values": {"plasma_frequency_eV": 2.02, "rms_fermi_velocity_1e5_m_per_s": 3.19, "resistivity_times_mean_free_path_1e-16_ohm_m2": 40.4, "lowest_plasma_frequency_eV": 1.98, "highest_plasma_frequency_eV": 2.1, "resistivity_times_mean_free_path_along_best_axis_1e-16_ohm_m2": 35.9, "resistivity_times_mean_free_path_along_worst_axis_1e-16_ohm_m2": 43.2, "spin_polarisation_of_current_percent": 26}, "structure": {"cell": {"a": 7.433, "c": 17.768}, "sites": [["Cu", "6c", 0, 0, 0.3753], ["Cr", "9d", 0.5, 0, 0.5], ["Ti", "3a", 0, 0, 0], ["Se", "6c", 0, 0, 0.2422], ["Se", "18h", 0.1591, 0.8409, 0.0862]], "relaxed_in": "r²SCAN", "starting_structure": "a calculated one from the Materials Project"}, "ground_state": {"method": "r²SCAN", "program": "dft", "energy_above_hull_meV_per_atom": 2, "magnetic_order": "ferromagnetic", "kind_of_order_is_decided_in_this_method": false}, "notes_on_the_results": {"notes": ["The plasma frequency is 1.98 eV in the ab plane and 2.10 along c, with a root mean square of 2.02.", "The resistivity times λ is 43.2 × 10⁻¹⁶ Ω m² in the ab plane and 35.9 along c, with a harmonic mean of 40.4.", "The mean plasma frequency is 1.60 eV for the majority spin and 1.23 eV for the minority spin, which add in squares. In these sums the two spins have 0.24 and 0.07 states per eV and atom, with root-mean-square velocities of 2.89 and 4.04 × 10⁵ m/s. With one relaxation time, the current's spin polarisation is 26%, in favour of the majority spin.", "The remaining notes are on the crystal's structure and ground state.", "The magnetic order is undecided, since the lowest states are too close to rank with confidence."]}, "run_times": {"this_property": ["r²SCAN single point with band energies, 3 runs (14 atoms, 400 k-points, spin-polarised): from 23 s (bands at 44 k-points) to 97 s (bands at 320 k-points) on 16 vCPUs (AMD EPYC), summing to 2.6 min.", "BoltzTraP2, band interpolation and Boltzmann transport, 2 runs (14 atoms, 8 bands): 3 s (44 irreducible k-points) and 3 s (85 irreducible k-points) on 4 vCPUs (AMD EPYC).", "Together these used 42 vCPU-minutes."]}}